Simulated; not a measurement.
{"material": "TiPdGe on InAlAs₂(110)", "family": "metallic compounds on III–V and II–VI semiconductors", "design": {"semiconductor": "InAlAs2", "face": "(110)", "contact": "TiPdGe"}, "name": "TiPdGe on InAlAs₂(110)", "semiconductor": "InAlAs2", "semiconductor_face": "(110)", "contact": "TiPdGe", "contact_structure": "relaxed from COD 8102974", "contact_space_group": "P-62m", "spin": "none, so any magnetic order is left out", "terminating_element": null, "segregated_element": null, "method": "Periodic cells of alternating semiconductor and contact, each with two interfaces and its own orientation of the contact, which takes the strain. The learned potential PET-MAD chose each cell's endings and arrangement. Our DFT code then relaxed all but the semiconductor's middle in r²SCAN (PAW, 480 eV). A barrier joins r²SCAN's Fermi level to the bulk's HSE06 band edges through the electrostatic potential in that middle, with spin–orbit coupling in the valence edge. It and the interface energy are means of the cell's two interfaces. The interface energy is against the bulk semiconductor and the strained contact, whose strain energy is the learned potential's, at the chemical potentials given, which are in the middle of any range that is left free, and against the pure element for any added atoms. That with no reservoir has each cell at the potentials that favour it least, of those that the two crystals allow with the difference between the two mixed elements held as given. A relaxation has settled once its forces are under 0.12 eV/Å and the next step promises under 0.03 eV, or once they are under 0.35 eV/Å and two steps have gained under 0.03 eV.", "check_against_measurements": {"summary": "This method failed its comparison with measurements on such contacts. Against 47 published barriers of cleanly laid contacts on III–V crystals, nearly all pure metals and two on an antimony-covered face, it was 0.30 eV off (root mean square), and 0.19 eV too low on average. The difference between two contacts on one crystal was 0.22 eV off, which is worse than the 0.17 eV of predicting none, though the difference between two semiconductors under one metal did beat that. These compounds, the ordered alloys and interface energies are unchecked. So these values are this method's, and aren't known to be a real contact's.", "properties": {}}, "notes": ["arsenic's chemical potential is against its layers as r²SCAN relaxed them, which lie much further apart than in grey arsenic", "every interface is clean and at 0 K; the search lets the outer 3 to 4 Å of each crystal mix, which for a reactive metal can take up most or all of the contact, as that may be only 11 Å thick", "the search is short and can miss the lowest arrangement, and the barriers have no image lowering or band bending", "the k-mesh is shifted to leave out the zone's centre, so states at a band's very edge aren't sampled; a negative barrier means that the Fermi level lies in the band, and its size is rough", "VASP supplied the band edges' small steps from the k-mesh to the true extrema, and the spin–orbit shift", "the two mixed elements' chemical potentials differ as the energies of formation of InAs and AlAs do, or as nearly as the contact allows", "InAlAs₂ is an ordered crystal, which stands for the alloy with equal parts"], "electron_barrier_eV": 0.43, "hole_barrier_eV": 0.93, "hse06_band_gap_eV": 1.36, "interface_energy_J_per_m2": 0.93, "interface_energy_with_no_reservoir_J_per_m2": 1.05, "values_are": "means over the cells", "cells_without_a_result": 0, "barrier_standard_error_eV": 0.1, "barrier_standard_error_is": "from the 0.14 eV by which such a contact's cells usually scatter", "chemical_potentials_against_the_elements_eV": {"In": -0.37, "Al": -0.85, "As": -0.37, "Ti": -0.71, "Pd": -0.71, "Ge": -0.71}, "cells": [{"contact_face": "(10-10)", "contact_strains_percent": [5.8, -5.4], "area_angstrom2": 98.1, "formula": "Al24As52Ge28In28Pd28Ti29", "electron_barrier_eV": 0.41, "hole_barrier_eV": 0.95, "interface_energy_J_per_m2": 0.92, "rough_electron_barriers_at_the_semiconductors_upper_and_lower_faces_from_the_field_in_its_middle_eV": [0.33, 0.49], "k_mesh": [4, 2, 1], "largest_force_eV_per_angstrom": 0.063, "relaxation_settled": true, "thickest_mixed_layer_angstrom": 0.0, "contact_atoms": 85, "contact_atoms_over_3.6_angstrom_from_the_semiconductors": 56, "structure_from_the_learned_potential": {"lattice_angstrom": [[4.156, 5.901, 0.0], [-12.467, 5.901, 0.0], [1.25, 1.453, 40.813]], "species": ["Ti", "Ti", "Ti", "Ti", "Ge", "Ge", "Ge", "Ge", "Pd", "Pd", "Pd", "Pd", "Ge", "Pd", "Pd", "Pd", "Ti", "Pd", "Ge", "Ti", "Ti", "Ti", "Ge", "Ge", "As", "Ti", "As", "In", "As", "In", "As", "In", "In", "Al", "Al", "As", "Al", "As", "As", "Al", "As", "As", "As", "As", "As", "In", "In", "In", "In", "Al", "Al", "Al", "Al", "As", "As", "As", "As", "As", "As", "As", "As", "In", "In", "In", "In", "Al", "As", "Al", "As", "Al", "As", "Al", "As", "As", "As", "As", "As", "In", "In", "In", "In", "Al", "As", "Al", "As", "Al", "As", "Al", "As", "As", "As", "As", "As", "In", "In", "In", "In", "Al", "As", "Al", "As", "Al", "As", "Al", "As", "As", "As", "As", "As", "In", "In", "In", "In", "Al", "Al", "As", "As", "As", "Al", "As", "Al", "As", "As", "In", "In", "In", "As", "In", "As", "Ge", "Ge", "Ti", "Ti", "Pd", "Pd", "Ti", "Ti", "Ge", "Pd", "Pd", "Ge", "Pd", "Pd", "Pd", "Pd", "Ge", "Ge", "Ge", "Ge", "Ti", "Ti", "Ti", "Ti", "Ti", "Ti", "Ti", "Ti", "Ge", "Ge", "Ge", "Ge", "Pd", "Pd", "Pd", "Pd", "Pd", "Pd", "Pd", "Pd", "Ti", "Ti", "Ti", "Ti", "Ge", "Ge", "Ge", "Ge", "Pd", "Pd", "Pd", "Pd", "Ge", "Ge", "Ge", "Ge", "Ti", "Ti", "Ti", "Ti"], "cartesian_positions_angstrom": [[-4.813, 8.372, -18.108], [0.321, 4.105, -18.122], [-1.837, 1.205, -17.984], [-7.131, 5.633, -18.215], [-7.523, 8.514, -17.66], [-9.651, 5.225, -17.71], [-2.323, 3.955, -17.574], [-0.293, 6.922, -17.546], [-4.479, 5.286, -17.185], [-9.241, 10.379, -17.19], [-11.568, 6.776, -17.157], [-1.991, 8.874, -17.152], [-3.653, 7.36, -15.887], [0.973, 5.44, -15.854], [-6.154, 7.445, -15.907], [-0.695, 3.015, -15.854], [-8.79, 6.844, -15.922], [-4.4, 9.798, -15.807], [1.854, 2.889, -15.872], [-1.8, 5.694, -15.611], [-3.649, 2.74, -15.608], [-7.08, 10.386, -15.507], [3.157, 6.453, -15.44], [-6.298, 4.998, -15.437], [-0.084, 6.718, -14.013], [-11.413, 6.958, -14.027], [-9.251, 5.422, -13.862], [-2.142, 8.654, -13.874], [-3.279, 4.612, -13.736], [-6.708, 8.319, -13.521], [-8.398, 10.446, -13.238], [-1.396, 2.853, -13.234], [1.336, 4.08, -13.24], [-3.971, 5.767, -11.576], [0.067, 6.103, -11.522], [-10.398, 7.382, -11.556], [-8.464, 5.86, -11.466], [-2.116, 7.41, -11.47], [-6.196, 6.942, -11.423], [-8.158, 11.761, -11.175], [-1.896, 1.322, -11.201], [-8.392, 4.506, -9.398], [-0.005, 4.702, -9.405], [-4.106, 4.563, -9.397], [-8.245, 10.324, -9.236], [-10.463, 8.925, -9.39], [-6.211, 8.673, -9.375], [-2.081, 8.928, -9.347], [-2.003, 3.029, -9.23], [-8.356, 5.878, -7.294], [-4.135, 5.893, -7.281], [-8.281, 11.79, -7.242], [0.009, 5.934, -7.258], [-10.4, 7.276, -7.318], [-2.076, 7.278, -7.296], [-6.24, 7.174, -7.25], [-2.046, 1.337, -7.243], [-8.311, 4.554, -5.194], [-4.156, 4.554, -5.194], [-8.311, 10.455, -5.194], [0.0, 4.554, -5.194], [-6.233, 8.852, -5.194], [-6.233, 2.951, -5.194], [2.078, 2.951, -5.194], [-2.078, 2.951, -5.194], [-8.311, 5.901, -3.117], [-6.233, 7.249, -3.117], [-4.156, 5.901, -3.117], [-2.078, 7.249, -3.117], [4.156, 5.901, -3.117], [-10.389, 7.249, -3.117], [0.0, 5.901, -3.117], [-2.078, 1.348, -3.117], [-8.311, 4.554, -1.039], [-4.156, 4.554, -1.039], [-8.311, 10.455, -1.039], [0.0, 4.554, -1.039], [-6.233, 8.852, -1.039], [-6.233, 2.951, -1.039], [2.078, 2.951, -1.039], [-2.078, 2.951, -1.039], [-8.311, 5.901, 1.039], [-6.233, 7.249, 1.039], [-4.156, 5.901, 1.039], [-2.078, 7.249, 1.039], [4.156, 5.901, 1.039], [-10.389, 7.249, 1.039], [0.0, 5.901, 1.039], [-2.078, 1.348, 1.039], [-8.311, 4.554, 3.117], [-4.156, 4.554, 3.117], [-8.311, 10.455, 3.117], [0.0, 4.554, 3.117], [-6.233, 8.852, 3.117], [-6.233, 2.951, 3.117], [2.078, 2.951, 3.117], [-2.078, 2.951, 3.117], [-8.311, 5.901, 5.194], [-6.233, 7.249, 5.194], [-4.156, 5.901, 5.194], [-2.078, 7.249, 5.194], [4.156, 5.901, 5.194], [-10.389, 7.249, 5.194], [0.0, 5.901, 5.194], [-2.078, 1.348, 5.194], [-8.321, 4.552, 7.241], [-4.113, 4.534, 7.256], [-8.301, 10.46, 7.318], [-0.044, 4.552, 7.337], [-2.072, 8.907, 7.208], [-6.241, 8.872, 7.229], [-10.405, 8.89, 7.266], [-2.065, 2.9, 7.284], [-8.34, 5.92, 9.266], [-4.106, 5.946, 9.255], [-6.222, 7.21, 9.259], [-2.114, 7.378, 9.324], [2.086, 7.056, 9.3], [-0.134, 5.9, 9.42], [-10.402, 7.302, 9.371], [-8.214, 11.696, 9.467], [-4.128, 4.687, 11.375], [-8.381, 4.756, 11.462], [-2.074, 8.912, 11.471], [-6.033, 8.589, 11.438], [-2.29, 2.401, 11.508], [-0.723, 5.37, 11.81], [-9.642, 7.847, 11.835], [-7.862, 10.718, 11.818], [-5.002, 6.196, 13.196], [2.446, 5.031, 13.244], [-2.525, 4.415, 13.438], [-9.988, 5.486, 13.537], [0.202, 3.954, 13.682], [-7.278, 5.321, 13.781], [-0.324, 7.003, 13.748], [-7.799, 8.836, 13.734], [0.831, 1.495, 14.0], [-4.853, 8.671, 13.89], [-1.664, 1.573, 13.894], [-2.336, 8.709, 14.146], [-3.197, 6.578, 15.006], [-10.08, 9.005, 15.178], [-4.918, 4.401, 15.112], [-8.365, 11.239, 15.232], [-8.451, 6.903, 15.401], [-1.064, 5.303, 15.529], [-3.168, 2.57, 15.576], [-6.299, 9.816, 15.622], [-5.832, 6.976, 15.794], [1.499, 5.649, 15.91], [-7.943, 4.186, 16.23], [-0.557, 2.671, 16.152], [-1.193, 7.846, 16.81], [-8.353, 9.241, 17.186], [-3.135, 4.775, 17.12], [-10.562, 6.551, 16.857], [-5.762, 4.694, 17.482], [3.578, 6.14, 17.556], [-3.679, 7.481, 17.391], [1.52, 3.3, 17.562], [-7.556, 6.608, 17.806], [-2.604, 1.704, 17.89], [-5.737, 8.817, 17.917], [-0.294, 5.065, 17.898], [-4.537, 3.502, 19.315], [-7.639, 10.858, 19.39], [-2.492, 6.444, 19.357], [-9.724, 7.924, 19.371], [-3.081, 9.326, 19.278], [2.088, 5.042, 19.455], [-5.204, 6.448, 19.4], [-0.001, 2.104, 19.388], [-9.369, 5.26, 18.84], [-0.112, 6.909, 19.595], [-7.3, 8.214, 19.841], [-2.038, 3.833, 19.297], [-7.807, 5.874, 20.751], [-2.431, 1.928, 20.957], [-5.426, 9.498, 20.812], [-0.354, 4.753, 20.926], [-5.687, 4.59, 21.242], [3.621, 6.204, 21.253], [-3.696, 7.558, 21.252], [1.543, 3.138, 21.307], [-10.427, 6.286, 21.51], [-1.174, 7.848, 21.879], [-8.436, 9.431, 21.878], [-3.116, 4.772, 21.657]]}, "structure_relaxed_in_r2scan": {"lattice_angstrom": [[4.156, 5.901, 0.0], [-12.467, 5.901, 0.0], [1.279, 1.464, 40.801]], "species": ["Ti", "Ti", "Ti", "Ti", "Ge", "Ge", "Ge", "Ge", "Pd", "Pd", "Pd", "Pd", "Ge", "Pd", "Pd", "Pd", "Ti", "Pd", "Ge", "Ti", "Ti", "Ti", "Ge", "Ge", "As", "Ti", "As", "In", "As", "In", "As", "In", "In", "Al", "Al", "As", "Al", "As", "As", "Al", "As", "As", "As", "As", "As", "In", "In", "In", "In", "Al", "Al", "Al", "Al", "As", "As", "As", "As", "As", "As", "As", "As", "In", "In", "In", "In", "Al", "As", "Al", "As", "Al", "As", "Al", "As", "As", "As", "As", "As", "In", "In", "In", "In", "Al", "As", "Al", "As", "Al", "As", "Al", "As", "As", "As", "As", "As", "In", "In", "In", "In", "Al", "As", "Al", "As", "Al", "As", "Al", "As", "As", "As", "As", "As", "In", "In", "In", "In", "Al", "Al", "As", "As", "As", "Al", "As", "Al", "As", "As", "In", "In", "In", "As", "In", "As", "Ge", "Ge", "Ti", "Ti", "Pd", "Pd", "Ti", "Ti", "Ge", "Pd", "Pd", "Ge", "Pd", "Pd", "Pd", "Pd", "Ge", "Ge", "Ge", "Ge", "Ti", "Ti", "Ti", "Ti", "Ti", "Ti", "Ti", "Ti", "Ge", "Ge", "Ge", "Ge", "Pd", "Pd", "Pd", "Pd", "Pd", "Pd", "Pd", "Pd", "Ti", "Ti", "Ti", "Ti", "Ge", "Ge", "Ge", "Ge", "Pd", "Pd", "Pd", "Pd", "Ge", "Ge", "Ge", "Ge", "Ti", "Ti", "Ti", "Ti"], "cartesian_positions_angstrom": [[-4.841, 8.36, -18.098], [0.229, 4.124, -18.224], [-1.873, 1.179, -17.914], [-7.165, 5.598, -18.249], [-7.545, 8.493, -17.639], [-9.659, 5.188, -17.672], [-2.352, 3.912, -17.588], [-0.336, 6.896, -17.531], [-4.505, 5.236, -17.184], [-9.258, 10.397, -17.17], [-11.637, 6.731, -17.164], [-2.022, 8.88, -17.112], [-3.648, 7.305, -15.923], [0.934, 5.358, -15.85], [-6.163, 7.441, -15.896], [-0.691, 3.002, -15.865], [-8.781, 6.802, -15.922], [-4.442, 9.686, -15.62], [1.832, 2.833, -15.976], [-1.836, 5.592, -15.605], [-3.561, 2.601, -15.643], [-7.085, 10.412, -15.528], [3.075, 6.467, -15.412], [-6.441, 5.036, -15.567], [-0.149, 6.649, -14.021], [-11.445, 6.899, -14.081], [-9.243, 5.48, -13.83], [-1.968, 8.794, -13.892], [-3.315, 4.582, -13.717], [-6.618, 8.34, -13.525], [-8.316, 10.431, -13.188], [-1.325, 2.942, -13.203], [1.444, 4.028, -13.258], [-3.96, 5.802, -11.579], [0.057, 6.065, -11.565], [-10.412, 7.41, -11.549], [-8.45, 5.919, -11.454], [-2.097, 7.431, -11.512], [-6.181, 6.976, -11.402], [-8.155, 11.793, -11.149], [-1.91, 1.314, -11.245], [-8.374, 4.529, -9.391], [-0.014, 4.72, -9.391], [-4.103, 4.57, -9.402], [-8.254, 10.34, -9.21], [-10.474, 8.946, -9.4], [-6.202, 8.711, -9.372], [-2.075, 8.925, -9.371], [-2.003, 3.02, -9.272], [-8.348, 5.891, -7.297], [-4.131, 5.894, -7.293], [-8.281, 11.805, -7.236], [0.006, 5.945, -7.259], [-10.396, 7.295, -7.32], [-2.075, 7.293, -7.298], [-6.233, 7.193, -7.251], [-2.046, 1.355, -7.25], [-8.311, 4.554, -5.194], [-4.156, 4.554, -5.194], [-8.311, 10.455, -5.194], [0.0, 4.554, -5.194], [-6.233, 8.852, -5.194], [-6.233, 2.951, -5.194], [2.078, 2.951, -5.194], [-2.078, 2.951, -5.194], [-8.311, 5.901, -3.117], [-6.233, 7.249, -3.117], [-4.156, 5.901, -3.117], [-2.078, 7.249, -3.117], [4.156, 5.901, -3.117], [-10.389, 7.249, -3.117], [0.0, 5.901, -3.117], [-2.078, 1.348, -3.117], [-8.311, 4.554, -1.039], [-4.156, 4.554, -1.039], [-8.311, 10.455, -1.039], [0.0, 4.554, -1.039], [-6.233, 8.852, -1.039], [-6.233, 2.951, -1.039], [2.078, 2.951, -1.039], [-2.078, 2.951, -1.039], [-8.311, 5.901, 1.039], [-6.233, 7.249, 1.039], [-4.156, 5.901, 1.039], [-2.078, 7.249, 1.039], [4.156, 5.901, 1.039], [-10.389, 7.249, 1.039], [0.0, 5.901, 1.039], [-2.078, 1.348, 1.039], [-8.311, 4.554, 3.117], [-4.156, 4.554, 3.117], [-8.311, 10.455, 3.117], [0.0, 4.554, 3.117], [-6.233, 8.852, 3.117], [-6.233, 2.951, 3.117], [2.078, 2.951, 3.117], [-2.078, 2.951, 3.117], [-8.311, 5.901, 5.194], [-6.233, 7.249, 5.194], [-4.156, 5.901, 5.194], [-2.078, 7.249, 5.194], [4.156, 5.901, 5.194], [-10.389, 7.249, 5.194], [0.0, 5.901, 5.194], [-2.078, 1.348, 5.194], [-8.312, 4.586, 7.245], [-4.111, 4.553, 7.261], [-8.299, 10.461, 7.294], [-0.036, 4.567, 7.319], [-2.073, 8.918, 7.22], [-6.22, 8.887, 7.229], [-10.406, 8.889, 7.276], [-2.062, 2.91, 7.29], [-8.347, 5.981, 9.275], [-4.104, 5.987, 9.265], [-6.215, 7.252, 9.257], [-2.091, 7.4, 9.326], [2.101, 7.064, 9.29], [-0.116, 5.917, 9.425], [-10.418, 7.344, 9.399], [-8.21, 11.713, 9.448], [-4.145, 4.744, 11.392], [-8.391, 4.784, 11.413], [-2.084, 8.967, 11.47], [-6.049, 8.666, 11.434], [-2.207, 2.444, 11.508], [-0.722, 5.331, 11.776], [-9.736, 7.911, 11.914], [-7.907, 10.77, 11.814], [-5.04, 6.18, 13.22], [2.438, 4.993, 13.239], [-2.522, 4.373, 13.466], [-10.017, 5.465, 13.557], [0.203, 3.882, 13.606], [-7.323, 5.283, 13.783], [-0.364, 6.952, 13.72], [-7.765, 8.788, 13.76], [0.799, 1.461, 14.148], [-4.882, 8.614, 13.888], [-1.707, 1.509, 13.904], [-2.345, 8.67, 14.158], [-3.225, 6.554, 14.993], [-10.088, 9.013, 15.158], [-4.952, 4.407, 15.081], [-8.374, 11.165, 15.23], [-8.464, 6.877, 15.396], [-1.053, 5.262, 15.496], [-3.201, 2.56, 15.542], [-6.286, 9.778, 15.64], [-5.855, 6.963, 15.819], [1.492, 5.621, 15.896], [-7.92, 4.172, 16.221], [-0.606, 2.689, 16.197], [-1.199, 7.817, 16.784], [-8.355, 9.175, 17.179], [-3.158, 4.786, 17.052], [-10.564, 6.535, 16.842], [-5.745, 4.669, 17.496], [3.578, 6.077, 17.536], [-3.667, 7.444, 17.416], [1.516, 3.287, 17.554], [-7.528, 6.604, 17.83], [-2.669, 1.567, 17.886], [-5.739, 8.792, 17.921], [-0.251, 5.169, 17.891], [-4.538, 3.372, 19.318], [-7.639, 10.768, 19.38], [-2.452, 6.346, 19.397], [-9.684, 7.869, 19.351], [-3.083, 9.316, 19.256], [2.105, 4.993, 19.482], [-5.17, 6.414, 19.431], [0.057, 2.018, 19.324], [-9.349, 5.234, 18.818], [-0.014, 6.781, 19.807], [-7.249, 8.164, 19.899], [-2.006, 3.759, 19.053], [-7.824, 5.845, 20.753], [-2.315, 2.124, 20.919], [-5.395, 9.508, 20.798], [-0.49, 4.493, 20.898], [-5.685, 4.558, 21.233], [3.628, 6.201, 21.235], [-3.675, 7.557, 21.248], [1.563, 3.074, 21.287], [-10.423, 6.24, 21.534], [-1.195, 7.888, 21.928], [-8.439, 9.46, 21.887], [-3.141, 4.774, 21.648]]}}, {"contact_face": "(10-10)", "contact_strains_percent": [5.8, -5.4], "area_angstrom2": 98.1, "formula": "Al24As52Ge26In28Pd28Ti28", "electron_barrier_eV": 0.45, "hole_barrier_eV": 0.91, "interface_energy_J_per_m2": 0.94, "k_mesh": [4, 2, 1], "largest_force_eV_per_angstrom": 0.074, "relaxation_settled": true, "thickest_mixed_layer_angstrom": 0.0, "contact_atoms": 82, "contact_atoms_over_3.6_angstrom_from_the_semiconductors": 54, "structure_from_the_learned_potential": {"lattice_angstrom": [[4.156, 5.901, 0.0], [-12.467, 5.901, 0.0], [4.973, -4.583, 40.529]], "species": ["Ti", "Ti", "Ti", "Ti", "Ge", "Ge", "Ge", "Ge", "Pd", "Pd", "Pd", "Pd", "Ti", "Ti", "Ti", "Ge", "Ge", "Pd", "Pd", "Pd", "Ti", "Ge", "Pd", "In", "In", "As", "As", "As", "In", "As", "In", "As", "As", "Al", "Al", "Al", "Al", "As", "As", "As", "As", "As", "As", "In", "In", "In", "In", "Al", "Al", "Al", "Al", "As", "As", "As", "As", "As", "As", "As", "As", "In", "In", "In", "In", "Al", "As", "Al", "As", "Al", "As", "Al", "As", "As", "As", "As", "As", "In", "In", "In", "In", "Al", "As", "Al", "As", "Al", "As", "Al", "As", "As", "As", "As", "As", "In", "In", "In", "In", "Al", "As", "Al", "As", "Al", "As", "Al", "As", "As", "As", "As", "As", "In", "In", "In", "In", "Al", "As", "Al", "Al", "Al", "As", "As", "As", "As", "In", "As", "In", "As", "In", "As", "In", "Ge", "Ti", "Ti", "Pd", "Pd", "Ge", "Pd", "Ti", "Ti", "Pd", "Ge", "Pd", "Pd", "Pd", "Pd", "Ge", "Ge", "Ge", "Ge", "Ti", "Ti", "Ti", "Ti", "Ti", "Ti", "Ti", "Ti", "Ge", "Ge", "Ge", "Ge", "Pd", "Pd", "Pd", "Pd", "Pd", "Pd", "Pd", "Pd", "Ti", "Ti", "Ti", "Ti", "Ge", "Ge", "Ge", "Ge", "Pd", "Pd", "Pd", "Pd", "Ge", "Ge", "Ge", "Ge", "Ti", "Ti", "Ti", "Ti"], "cartesian_positions_angstrom": [[0.818, 1.372, -18.218], [-4.509, 5.869, -17.917], [-2.32, 8.815, -17.762], [2.827, 4.42, -17.746], [-9.18, 7.537, -17.546], [-7.046, 10.498, -17.508], [-1.936, 6.048, -17.439], [-3.84, 3.121, -17.354], [0.222, 4.675, -17.195], [-4.978, 9.114, -16.99], [-7.345, 5.595, -17.023], [-2.078, 1.146, -17.046], [-0.247, 6.956, -15.76], [-8.026, 8.901, -15.714], [-9.653, 5.767, -15.689], [-5.905, 7.121, -15.737], [-0.162, 2.58, -15.932], [-12.173, 6.04, -15.613], [-5.12, 4.448, -15.58], [-3.365, 7.031, -15.536], [-2.187, 4.261, -15.463], [-7.47, 3.712, -15.202], [1.909, 4.808, -15.036], [-2.164, 1.657, -14.074], [-10.364, 8.047, -14.116], [-0.278, 5.281, -13.843], [-3.62, 5.15, -13.678], [-8.473, 10.438, -13.658], [-1.447, 8.233, -13.629], [-8.797, 4.763, -13.458], [-6.31, 8.617, -13.432], [-10.456, 7.263, -11.543], [-2.03, 1.237, -11.479], [-8.294, 11.686, -11.424], [-4.067, 5.997, -11.411], [-0.033, 5.912, -11.408], [-8.385, 5.91, -11.319], [-6.248, 7.151, -11.326], [-2.029, 7.392, -11.256], [-0.002, 4.531, -9.38], [-4.076, 4.593, -9.375], [-8.315, 10.387, -9.346], [-8.356, 4.558, -9.282], [-2.054, 2.919, -9.423], [-10.42, 8.818, -9.413], [-6.235, 8.819, -9.282], [-2.046, 9.004, -9.227], [0.01, 5.888, -7.283], [-8.322, 11.787, -7.279], [-4.117, 5.909, -7.262], [-8.342, 5.924, -7.231], [-2.078, 1.346, -7.311], [-10.415, 7.258, -7.293], [-2.05, 7.263, -7.269], [-6.226, 7.209, -7.241], [-8.311, 4.554, -5.194], [-4.156, 4.554, -5.194], [-8.311, 10.455, -5.194], [0.0, 4.554, -5.194], [-6.233, 8.852, -5.194], [-6.233, 2.951, -5.194], [2.078, 2.951, -5.194], [-2.078, 2.951, -5.194], [-8.311, 5.901, -3.117], [-6.233, 7.249, -3.117], [-4.156, 5.901, -3.117], [-2.078, 7.249, -3.117], [4.156, 5.901, -3.117], [-10.389, 7.249, -3.117], [0.0, 5.901, -3.117], [-2.078, 1.348, -3.117], [-8.311, 4.554, -1.039], [-4.156, 4.554, -1.039], [-8.311, 10.455, -1.039], [0.0, 4.554, -1.039], [-6.233, 8.852, -1.039], [-6.233, 2.951, -1.039], [2.078, 2.951, -1.039], [-2.078, 2.951, -1.039], [-8.311, 5.901, 1.039], [-6.233, 7.249, 1.039], [-4.156, 5.901, 1.039], [-2.078, 7.249, 1.039], [4.156, 5.901, 1.039], [-10.389, 7.249, 1.039], [0.0, 5.901, 1.039], [-2.078, 1.348, 1.039], [-8.311, 4.554, 3.117], [-4.156, 4.554, 3.117], [-8.311, 10.455, 3.117], [0.0, 4.554, 3.117], [-6.233, 8.852, 3.117], [-6.233, 2.951, 3.117], [2.078, 2.951, 3.117], [-2.078, 2.951, 3.117], [-8.311, 5.901, 5.194], [-6.233, 7.249, 5.194], [-4.156, 5.901, 5.194], [-2.078, 7.249, 5.194], [4.156, 5.901, 5.194], [-10.389, 7.249, 5.194], [0.0, 5.901, 5.194], [-2.078, 1.348, 5.194], [-8.294, 4.5, 7.192], [-8.303, 10.437, 7.285], [-4.119, 4.562, 7.296], [-0.066, 4.562, 7.314], [-10.428, 8.928, 7.204], [-2.039, 8.868, 7.251], [-6.23, 8.831, 7.28], [-2.088, 2.9, 7.316], [-8.307, 5.816, 9.227], [-10.388, 7.18, 9.157], [-4.111, 6.008, 9.293], [-0.113, 5.94, 9.367], [-8.269, 11.686, 9.406], [-6.246, 7.231, 9.368], [2.09, 7.108, 9.386], [-2.093, 7.443, 9.429], [-8.329, 4.751, 11.441], [-9.68, 7.983, 11.464], [-7.922, 10.462, 11.588], [-5.828, 8.565, 11.615], [-3.904, 5.045, 11.561], [-2.914, 2.174, 11.65], [-0.401, 5.285, 11.792], [-2.369, 8.695, 11.85], [1.622, 4.83, 13.218], [-9.945, 5.463, 13.366], [-2.526, 4.328, 13.444], [-3.629, 6.909, 13.538], [3.915, 5.874, 13.623], [-0.9, 2.428, 13.775], [-5.331, 4.521, 13.603], [-8.124, 8.832, 13.659], [-0.666, 7.029, 13.629], [-10.91, 8.244, 13.765], [-6.139, 7.002, 13.857], [1.66, 6.791, 15.052], [-5.231, 9.116, 14.852], [-7.695, 5.459, 14.926], [-0.059, 4.53, 15.126], [-4.143, 2.989, 15.295], [-7.312, 10.456, 15.449], [-2.141, 5.984, 15.442], [-9.404, 7.298, 15.461], [-2.65, 8.79, 15.463], [2.587, 4.214, 15.87], [-4.672, 5.726, 16.022], [0.396, 1.328, 15.967], [-9.418, 5.072, 16.985], [-2.005, 3.332, 16.686], [-7.238, 7.923, 16.699], [-0.057, 6.478, 17.102], [-4.753, 8.285, 17.23], [2.497, 6.622, 17.463], [-6.828, 5.166, 17.296], [0.486, 3.692, 17.424], [-2.705, 6.97, 17.683], [-8.032, 10.963, 17.783], [-5.068, 3.309, 17.613], [-10.109, 7.939, 17.764], [-5.9, 9.279, 19.247], [-2.747, 2.109, 19.289], [-7.98, 6.365, 19.185], [-0.879, 4.576, 19.316], [-3.218, 9.313, 19.232], [-0.045, 1.813, 19.295], [-5.284, 6.381, 19.091], [1.984, 4.778, 19.302], [-1.113, 7.522, 19.519], [-10.419, 5.93, 19.377], [-3.254, 4.652, 18.635], [-8.338, 8.901, 19.164], [-2.921, 6.178, 20.668], [-8.003, 10.851, 20.852], [-4.66, 3.867, 20.638], [-10.057, 8.009, 20.777], [-4.696, 8.049, 21.084], [2.563, 6.616, 21.121], [-6.724, 5.243, 21.039], [0.527, 3.683, 21.214], [-0.004, 6.439, 21.487], [-9.249, 4.902, 21.653], [-1.994, 3.432, 21.76], [-7.307, 8.03, 21.526]]}, "structure_relaxed_in_r2scan": {"lattice_angstrom": [[4.156, 5.901, 0.0], [-12.467, 5.901, 0.0], [4.958, -4.584, 40.496]], "species": ["Ti", "Ti", "Ti", "Ti", "Ge", "Ge", "Ge", "Ge", "Pd", "Pd", "Pd", "Pd", "Ti", "Ti", "Ti", "Ge", "Ge", "Pd", "Pd", "Pd", "Ti", "Ge", "Pd", "In", "In", "As", "As", "As", "In", "As", "In", "As", "As", "Al", "Al", "Al", "Al", "As", "As", "As", "As", "As", "As", "In", "In", "In", "In", "Al", "Al", "Al", "Al", "As", "As", "As", "As", "As", "As", "As", "As", "In", "In", "In", "In", "Al", "As", "Al", "As", "Al", "As", "Al", "As", "As", "As", "As", "As", "In", "In", "In", "In", "Al", "As", "Al", "As", "Al", "As", "Al", "As", "As", "As", "As", "As", "In", "In", "In", "In", "Al", "As", "Al", "As", "Al", "As", "Al", "As", "As", "As", "As", "As", "In", "In", "In", "In", "Al", "As", "Al", "Al", "Al", "As", "As", "As", "As", "In", "As", "In", "As", "In", "As", "In", "Ge", "Ti", "Ti", "Pd", "Pd", "Ge", "Pd", "Ti", "Ti", "Pd", "Ge", "Pd", "Pd", "Pd", "Pd", "Ge", "Ge", "Ge", "Ge", "Ti", "Ti", "Ti", "Ti", "Ti", "Ti", "Ti", "Ti", "Ge", "Ge", "Ge", "Ge", "Pd", "Pd", "Pd", "Pd", "Pd", "Pd", "Pd", "Pd", "Ti", "Ti", "Ti", "Ti", "Ge", "Ge", "Ge", "Ge", "Pd", "Pd", "Pd", "Pd", "Ge", "Ge", "Ge", "Ge", "Ti", "Ti", "Ti", "Ti"], "cartesian_positions_angstrom": [[0.799, 1.374, -18.199], [-4.432, 5.811, -18.101], [-2.34, 8.81, -17.69], [2.819, 4.382, -17.728], [-9.182, 7.519, -17.5], [-7.058, 10.509, -17.459], [-1.931, 6.042, -17.468], [-3.866, 3.062, -17.308], [0.223, 4.68, -17.167], [-4.959, 9.124, -16.947], [-7.375, 5.566, -16.99], [-2.101, 1.054, -17.039], [-0.28, 6.889, -15.711], [-8.089, 8.947, -15.674], [-9.674, 5.754, -15.676], [-5.922, 7.138, -15.841], [-0.232, 2.57, -15.981], [-12.167, 6.098, -15.51], [-5.125, 4.61, -15.656], [-3.409, 7.017, -15.594], [-2.212, 4.258, -15.48], [-7.418, 3.678, -15.153], [1.909, 4.765, -15.026], [-2.146, 1.592, -14.119], [-10.404, 8.046, -14.093], [-0.318, 5.136, -13.827], [-3.702, 5.126, -13.657], [-8.484, 10.446, -13.616], [-1.055, 8.527, -13.585], [-8.826, 4.73, -13.452], [-6.356, 8.579, -13.44], [-10.467, 7.257, -11.506], [-2.042, 1.232, -11.495], [-8.304, 11.692, -11.396], [-4.045, 6.066, -11.425], [-0.051, 5.911, -11.444], [-8.404, 5.892, -11.317], [-6.263, 7.136, -11.319], [-1.998, 7.463, -11.337], [-0.017, 4.544, -9.378], [-4.065, 4.628, -9.382], [-8.319, 10.383, -9.318], [-8.348, 4.543, -9.275], [-2.065, 2.923, -9.453], [-10.432, 8.831, -9.406], [-6.24, 8.814, -9.292], [-2.021, 8.994, -9.266], [0.004, 5.895, -7.288], [-8.326, 11.795, -7.278], [-4.11, 5.916, -7.268], [-8.343, 5.92, -7.242], [-2.083, 1.362, -7.318], [-10.416, 7.265, -7.289], [-2.047, 7.283, -7.272], [-6.226, 7.211, -7.239], [-8.311, 4.554, -5.194], [-4.156, 4.554, -5.194], [-8.311, 10.455, -5.194], [0.0, 4.554, -5.194], [-6.233, 8.852, -5.194], [-6.233, 2.951, -5.194], [2.078, 2.951, -5.194], [-2.078, 2.951, -5.194], [-8.311, 5.901, -3.117], [-6.233, 7.249, -3.117], [-4.156, 5.901, -3.117], [-2.078, 7.249, -3.117], [4.156, 5.901, -3.117], [-10.389, 7.249, -3.117], [0.0, 5.901, -3.117], [-2.078, 1.348, -3.117], [-8.311, 4.554, -1.039], [-4.156, 4.554, -1.039], [-8.311, 10.455, -1.039], [0.0, 4.554, -1.039], [-6.233, 8.852, -1.039], [-6.233, 2.951, -1.039], [2.078, 2.951, -1.039], [-2.078, 2.951, -1.039], [-8.311, 5.901, 1.039], [-6.233, 7.249, 1.039], [-4.156, 5.901, 1.039], [-2.078, 7.249, 1.039], [4.156, 5.901, 1.039], [-10.389, 7.249, 1.039], [0.0, 5.901, 1.039], [-2.078, 1.348, 1.039], [-8.311, 4.554, 3.117], [-4.156, 4.554, 3.117], [-8.311, 10.455, 3.117], [0.0, 4.554, 3.117], [-6.233, 8.852, 3.117], [-6.233, 2.951, 3.117], [2.078, 2.951, 3.117], [-2.078, 2.951, 3.117], [-8.311, 5.901, 5.194], [-6.233, 7.249, 5.194], [-4.156, 5.901, 5.194], [-2.078, 7.249, 5.194], [4.156, 5.901, 5.194], [-10.389, 7.249, 5.194], [0.0, 5.901, 5.194], [-2.078, 1.348, 5.194], [-8.276, 4.514, 7.199], [-8.276, 10.44, 7.272], [-4.105, 4.564, 7.292], [-0.046, 4.556, 7.297], [-10.401, 8.928, 7.208], [-2.026, 8.873, 7.248], [-6.204, 8.824, 7.31], [-2.072, 2.894, 7.328], [-8.272, 5.853, 9.237], [-10.365, 7.19, 9.154], [-4.101, 6.014, 9.308], [-0.059, 5.934, 9.365], [-8.222, 11.672, 9.42], [-6.209, 7.281, 9.431], [2.129, 7.104, 9.389], [-2.056, 7.415, 9.387], [-8.278, 4.847, 11.463], [-9.639, 8.052, 11.44], [-7.818, 10.424, 11.586], [-5.633, 8.507, 11.774], [-3.918, 5.09, 11.611], [-2.92, 2.158, 11.655], [-0.32, 5.245, 11.786], [-2.381, 8.697, 11.793], [1.687, 4.806, 13.291], [-9.94, 5.42, 13.381], [-2.549, 4.225, 13.48], [-3.688, 6.935, 13.45], [3.953, 5.876, 13.578], [-0.828, 2.419, 13.678], [-5.375, 4.488, 13.572], [-8.112, 8.854, 13.668], [-0.701, 7.011, 13.57], [-10.839, 8.226, 13.742], [-6.262, 6.941, 13.963], [1.672, 6.788, 14.962], [-5.281, 9.051, 14.844], [-7.7, 5.285, 14.975], [-0.04, 4.507, 15.122], [-4.172, 2.959, 15.254], [-7.317, 10.484, 15.474], [-2.18, 5.968, 15.363], [-9.373, 7.236, 15.431], [-2.671, 8.728, 15.505], [2.62, 4.183, 16.037], [-4.725, 5.69, 15.98], [0.354, 1.398, 15.902], [-9.408, 5.027, 17.02], [-2.039, 3.347, 16.673], [-7.232, 7.825, 16.67], [-0.082, 6.5, 17.003], [-4.757, 8.251, 17.244], [2.467, 6.689, 17.399], [-6.836, 5.127, 17.343], [0.459, 3.673, 17.418], [-2.708, 6.879, 17.652], [-7.88, 11.275, 17.841], [-5.091, 3.232, 17.597], [-10.277, 7.645, 17.783], [-5.979, 9.329, 19.22], [-2.813, 2.104, 19.26], [-8.024, 6.45, 19.205], [-0.881, 4.754, 19.237], [-3.262, 9.281, 19.24], [-0.125, 1.897, 19.34], [-5.324, 6.364, 19.09], [1.93, 4.878, 19.212], [-1.183, 7.527, 19.531], [-10.473, 6.003, 19.749], [-3.3, 4.606, 18.654], [-8.432, 8.986, 18.767], [-2.974, 6.159, 20.681], [-8.163, 10.575, 20.795], [-4.679, 3.864, 20.65], [-9.924, 8.32, 20.708], [-4.728, 8.034, 21.045], [2.527, 6.605, 21.102], [-6.76, 5.226, 21.03], [0.473, 3.766, 21.163], [-0.029, 6.44, 21.494], [-9.252, 4.768, 21.717], [-2.039, 3.477, 21.718], [-7.308, 7.983, 21.459]]}}], "notes_on_the_results": {"notes": ["the search could add or remove atoms at the chemical potentials given, as if from a reservoir, and the interface energy includes what that gained; had the two crystals been their only source, with pure elements left over or the alloy's proportions shifted, the same cells would give 1.05 J/m², or less if those elements reacted in turn"]}, "run_times": ["structure search with the learned potential PET-MAD, 2 runs (186 to 189 atoms): 775 to 1,261 s each on 16 vCPUs (AMD EPYC).", "r²SCAN relaxation in our DFT code, 2 runs (186 to 189 atoms): 211 to 321 s each on 60 vCPUs (AMD EPYC, Intel Xeon).", "r²SCAN single point in our DFT code (189 atoms): 717 s on 60 vCPUs (Intel Xeon).", "r²SCAN single point in our DFT code (186 atoms): 123 s on 60 vCPUs (AMD EPYC)."]}